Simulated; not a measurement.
{"formula": "Ti5TaNb2", "space_group": "Cm", "property": "orbital make-up of the electronic states", "method": {"name": "r²SCAN, with Löwdin's projections of the states", "program": "our DFT code", "known_error": "In our tests on 61 crystals, our DFT code and VASP agreed within 0.05 eV on a centre and 1 point on a share nine times in ten, but another choice of orbitals often changes a share by 10 to 60% of itself, and typically moves a centre by 0.1 eV, or by 0.3 for an early metal's d and 0.7 for a metal's p."}, "notes": ["Our DFT code projects the states on free atoms' orbitals, made orthogonal by Löwdin's method, and our own script averages over energy, so counts and shares are approximate.", "A shell's centre is the mean energy of the middle 80% of its filled states, over all its element's atoms, and its marks are the means around their 10% and 90% points. Its count includes its share of the bonds, so a formally empty shell has one too.", "Energies are from the Fermi level, and states are counted down to −17 eV. A shell may have gaps between its marks, so its centre is a mean and needn't be a level. Weight in a distant band can pull a mark far out, and the centre too.", "Densities of states are of both spins, and are converged to about 5%, except beside narrow peaks and in dips. Those at the Fermi level are averaged over about 0.1 eV, so beside a steep edge they take in its tail.", "The rest of the states lies in shells that aren't named, such as most elements' outer s, or in no orbital, as between the atoms. Most metals' empty p shells aren't projected on, so their neighbours' counts and shares take in part of that weight.", "These states are calculated without spin–orbit coupling, which would split Ta 5d."], "structure": {"cell": {"a": 8.789, "b": 6.719, "c": 6.426, "beta": 132.47}, "sites": [["Ti", "2a", 0, 0, 0], ["Ti", "4b", 0.2018, 0.2518, 0.9052], ["Ti", "4b", 0.2447, 0.2526, 0.4882], ["Ta", "2a", 0.4516, 0, 0.4028], ["Nb", "2a", 0.4889, 0, 0.9849], ["Nb", "2a", 0.9596, 0, 0.4133]], "relaxed_in": "r²SCAN", "starting_structure": "a calculated one from the Alexandria database"}, "values": {"filled_shells": {"Ti 3d": {"electrons_per_atom": 2.9, "centre_eV": -1.3, "lower_mark_eV": -2.8, "upper_mark_eV": -0.2}, "Ta 5d": {"electrons_per_atom": 4.2, "centre_eV": -1.67, "lower_mark_eV": -3.0, "upper_mark_eV": -0.4}, "Nb 4d": {"electrons_per_atom": 4.5, "centre_eV": -1.66, "lower_mark_eV": -3.1, "upper_mark_eV": -0.4}}, "states_at_the_fermi_level_per_eV_per_atom": 1.21, "mean_states_per_eV_per_atom_in_ranges_from_the_fermi_level": {"−1.5 to 0 eV": 1.38, "−0.3 to 0 eV": 1.24, "0 to 0.3 eV": 1.22, "0 to 1.5 eV": 1.08}, "shares_at_the_fermi_level_percent": {"Ti 3d": 58, "Nb 4d": 21, "Ta 5d": 9, "the rest": 12}, "states_at_the_fermi_level_per_eV_per_atom_of_its_element": {"Ti 3d": 1.12, "Ta 5d": 0.83, "Nb 4d": 1.04}}, "ground_state": {"method": "r²SCAN", "program": "our DFT code", "energy_above_hull_meV_per_atom": 92, "magnetic_order": "none"}, "notes_on_the_results": {"notes": ["Within 1.5 eV of the Fermi level the density of states, per eV and atom and averaged over about 0.1 eV, is highest (1.58) at −1.00 eV. It stays above half of that from −1.53 to +1.03 eV, which reaches beyond those 1.5 eV. Within 1.5 eV of the Fermi level it is lowest (0.53) at +1.25 eV."]}, "run_times": {"this_property": ["Our DFT code, r²SCAN single point with density of states (8 atoms, 8×8×8 k-mesh, 14×14×14 k-mesh for the density of states): 75 s on 16 vCPUs (AMD EPYC)."]}}